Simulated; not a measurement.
{"formula": "Mg4Sb2O9", "space_group": "P-3c1", "property": "electronic permittivity and Born charges", "method": {"name": "HSE06 perturbation theory, with the ions held, on the structure from r²SCAN", "program": "dft", "known_error": "In our tests of HSE06 on 19 crystals without moments, the electronic permittivity was typically 2% from the measured one, and at worst 35% too low."}, "notes": ["Those differ slightly, which adds to the error of any difference between the runs, and can by itself fail a check.", "The indices and the reflectance, at normal incidence, hold well below the gap and above the vibrations, and the polarisability is by Clausius and Mossotti's relation. A single permittivity is a mean over directions, and the single index and the reflectance follow from the mean electronic permittivity. The principal indices are listed lowest first, and the birefringence is their spread.", "Tensors have x along a and y in the plane of a and b, and a Born tensor is that of the atom at its site's listed position, with a row for each direction of the field. An element's sites are numbered in the structure's order.", "The structure's stability wasn't tested in HSE06.", "The values leave out spin–orbit coupling.", "The remaining notes are on the crystal's structure and ground state.", "The gap in r²SCAN is typically 20 to 30% too narrow, by our tests."], "caution": "Some of these results are doubtful; see the notes after them.", "structure": {"cell": {"a": 5.169, "c": 13.962}, "sites": [["Mg", "4d", "1/3", "2/3", 0.0175], ["Mg", "4d", "1/3", "2/3", 0.3131], ["Sb", "4c", 0, 0, 0.1441], ["O", "6f", 0.2864, 0, 0.25], ["O", "12g", 0.0288, 0.3525, 0.9144]], "relaxed_in": "r²SCAN", "starting_structure": "a calculated one from the Alexandria database"}, "values": {"electronic_permittivity": 3.29, "refractive_index": 1.81, "principal_refractive_indices": [1.811, 1.815, 1.815], "birefringence": 0.003, "reflectance_below_the_gap": 0.084, "electronic_polarisability_Å3_per_formula_unit": 16.7, "electronic_permittivity_tensor": [[3.29, 0, 0], [0, 3.29, 0], [0, 0, 3.28]], "born_charges_e": [{"site": "Mg1", "mean": 2.31, "tensor": [[2.22, 0.03, 0], [-0.03, 2.22, 0], [0, 0, 2.49]]}, {"site": "Mg2", "mean": 2.07, "tensor": [[2.24, -0.03, 0], [0.03, 2.24, 0], [0, 0, 1.71]]}, {"site": "Sb", "mean": 4.25, "tensor": [[4.07, 0.04, 0], [-0.04, 4.07, 0], [0, 0, 4.62]]}, {"site": "O1", "mean": -1.89, "tensor": [[-2.13, 0, 0], [0, -1.49, 0.12], [0, 0.2, -2.06]]}, {"site": "O2", "mean": -1.93, "tensor": [[-1.72, 0.18, 0.21], [0.15, -2.16, -0.27], [0.29, -0.32, -1.91]]}]}, "ground_state": {"method": "r²SCAN", "program": "dft", "energy_above_hull_meV_per_atom": 0, "magnetic_order": "none"}, "notes_on_the_results": {"notes": ["The field's k-mesh was a little too coarse. So HSE06's response is corrected by two thirds of the change that r²SCAN shows from that mesh to a converged one, since HSE06's electronic permittivity changed by about that share in our tests. Uncorrected, the mean electronic permittivity is 3.27."]}, "run_times": {"this_property": ["HSE06 single point (30 atoms, 9 k-points): 12 s on 16 vCPUs (Intel Xeon).", "HSE06 DFPT permittivity and Born charges with their ground state (30 atoms, 9 k-points): 4.4 min on 16 vCPUs (AMD EPYC).", "r²SCAN DFPT permittivity and Born charges with their ground state (30 atoms, 9 k-points): 34 s on 16 vCPUs (AMD EPYC).", "r²SCAN DFPT permittivity and Born charges with their ground state (30 atoms, 36 k-points, further k-points of its own for the field's response): 43 s on 16 vCPUs (AMD EPYC).", "Together these used 94 vCPU-minutes."]}}